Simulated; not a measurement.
{"material": "amorphous SiO₂/largely crystalline HfO₂ with an oxide layer of 75% Gd and 25% Ra", "family": "dipole layers between amorphous silica and largely crystalline hafnia", "design": {"dopant": "Gd", "codopant": "Ra", "share": 25}, "added_cations_1e14_per_cm2": {"Gd": 5.44, "Ra": 1.81}, "method": "Learned potentials made this structure. NEP89 quenched the two films, and PET-MAD relaxed them, and then, with every mass set to 25 u, melted the middle of the stack at 5000 K, held it at 3200 K for 4.5 ps, cooled it to 1400 K in 9 ps and then to 100 K, and relaxed it. r²SCAN in VASP at 420 eV (PAW, Γ point, dipole correction) then relaxed it for up to 12 steps, towards 0.12 eV/Å. Atoms tagged 0 stayed where the potentials put them, and those tagged 2 moved as one body. A threshold shift is the vacuum step of a blank, which is the same stack with a layer of HfO₂, less this stack's. The learned potential is poor for open 4f shells, so it melted Y in place of Gd, and only the DFT relaxation tells the two apart. There Gd is trivalent, with its 4f electrons held in the core, so their levels are left out of the gap. Our DFT code has no PAW file of Eu, Gd or Yb with 4f in the core, so VASP calculated these cells. The undoped ones are our DFT code's.", "check_against_measurements": "This method missed its check: for six elements, differences between mean shifts were 0.32 V off, where 0.25 was allowed and predicting no change gives 0.44. That supports a large change's direction, and not its size. The other quantities are unchecked. Measured with Gd alone, in other stacks: about −0.35 V from a cap of unknown dose, though +0.11 V without the gate's silicon overlayer (Caraveo-Frescas et al., Applied Physics Letters, 2012). No measured shift was compared for Ra.", "limits": "There is no silicon channel, gate metal or fixed charge, and the layer was put at the interface by hand. The potentials have no explicit long-range electrostatics. PET-MAD's energies favour large dipoles more than r²SCAN's do, so it probably exaggerates differences between layers. The slab's free faces can set its gap. The melt's height is fixed by an assumed volume for each oxide, which the added thickness mostly repeats.", "note": "This is one small glass. Its step scatters from glass to glass by 0.6 to 1.2 V, depending on the layer, so only the mean of many is a prediction. A state's shares are of its weight inside VASP's PAW spheres, and another division would give other shares.", "zero_of_the_shifts": "The blank only adds HfO₂ to HfO₂, which should shift nothing, yet its vacuum step lies 0.26 ± 0.05 V from that of the stack with no layer, for an unknown cause. So the zero of these shifts is unsure by about that much, and those from the blank were mostly more negative than the measured ones.", "threshold_shift_of_all_cells_V": {"mean": -0.665, "standard_error": 0.073, "cells": 128, "mean_from_the_stack_with_no_layer": -0.4}, "r2SCAN": {"vacuum_step_hafnia_less_silica_eV": -0.432, "slab_gap_eV": 4.096, "highest_filled_state_shares": {"O": 0.94, "Si": 0.0, "Hf": 0.06, "Gd": 0.0, "Ra": 0.0}, "lowest_empty_state_shares": {"O": 0.24, "Si": 0.05, "Hf": 0.35, "Gd": 0.34, "Ra": 0.02}, "threshold_shift_V": -1.249, "largest_force_left_eV_per_angstrom": 0.201, "dopants": {"Gd": {"effective_coordination_number": 5.67, "oxygen_bond_angstrom": 2.329, "share_of_its_oxygens_on_Si": 0.46, "share_of_its_oxygens_on_Hf": 0.68}, "Ra": {"effective_coordination_number": 7.21, "oxygen_bond_angstrom": 2.859, "share_of_its_oxygens_on_Si": 0.12, "share_of_its_oxygens_on_Hf": 0.88}}, "Si_O_Si_bridges": 41, "oxygens_on_one_Si": 14, "O_O_bonds": 0}, "structure_from_the_learned_potentials": {"cell_angstrom": [10.5, 10.5, 30.0], "elements": "O O Si O O Si O Si Si O O O Si O O O O O O O O O O Si O O O O O Si Si O Si Si O O O O Si O O O O Si Si O Si Si Si O O Si Si O Si O O O Si O O O Si O Si O O Si O O O Si O O Hf O O O Hf O Hf O O O O O O Hf O O Hf O O O O O Hf O Hf O Hf O Hf O Hf Hf O Hf Hf Hf O Hf O O Hf O O Hf O Hf O Hf O O O O O O O O Hf Hf O Hf O O O O Hf O Hf O O O Gd O O O O O O Gd O Gd O Gd Gd Ra O O O Gd Ra", "tags": "1011100100000111101111000110011001011110001000101000001011010010000110101212212112111221121111211222112222122221212121221122122111121112222112121111111111111111111", "positions_angstrom": [[7.931, 8.859, 11.965], [4.267, 9.809, 9.014], [1.82, 1.0, 11.739], [0.635, 1.12, 14.238], [0.505, 0.05, 11.939], [1.011, 0.326, 6.967], [6.202, 9.382, 7.094], [8.252, 8.508, 13.591], [4.406, 6.244, 7.436], [1.91, 1.123, 5.865], [3.037, 5.492, 7.826], [6.726, 3.792, 5.406], [10.164, 8.204, 6.854], [1.132, 6.569, 10.252], [8.821, 1.108, 13.263], [2.566, 0.93, 10.32], [9.825, 4.052, 10.469], [7.624, 4.59, 7.824], [2.193, 8.871, 10.41], [8.546, 6.893, 13.668], [3.022, 0.605, 12.765], [1.168, 2.515, 11.749], [8.337, 10.475, 8.084], [10.288, 6.881, 9.396], [7.386, 8.302, 9.133], [1.825, 3.996, 9.621], [4.714, 9.08, 11.805], [5.408, 3.419, 7.688], [9.9, 5.67, 8.39], [2.228, 7.425, 11.126], [9.202, 3.922, 15.975], [10.489, 1.35, 7.672], [3.357, 1.663, 6.392], [0.89, 4.011, 10.964], [8.288, 2.269, 6.752], [0.818, 4.804, 12.407], [3.749, 6.828, 10.909], [6.435, 6.964, 11.175], [7.731, 7.87, 10.672], [9.252, 4.658, 5.902], [2.946, 2.609, 7.673], [0.332, 9.541, 6.241], [9.764, 9.181, 13.869], [2.288, 4.052, 8.001], [7.985, 3.82, 6.434], [8.599, 2.178, 9.388], [8.358, 3.353, 10.496], [4.647, 9.438, 7.473], [2.753, 10.059, 9.508], [0.233, 6.815, 6.219], [1.908, 10.267, 8.191], [6.268, 4.406, 8.677], [8.918, 1.454, 7.991], [4.84, 5.424, 6.07], [4.443, 10.294, 12.874], [10.433, 8.205, 8.468], [1.947, 7.508, 12.699], [6.863, 4.005, 10.127], [7.622, 9.087, 7.748], [9.094, 7.009, 10.508], [4.16, 0.255, 6.62], [5.475, 5.844, 8.644], [10.161, 0.176, 13.346], [4.175, 7.852, 7.226], [10.364, 5.351, 6.857], [8.543, 8.26, 6.695], [1.026, 4.237, 7.0], [4.967, 7.468, 11.772], [9.04, 7.306, 16.637], [4.233, 2.712, 5.476], [8.089, 3.257, 12.116], [5.255, 3.833, 6.091], [1.935, 8.01, 15.438], [6.73, 0.741, 24.534], [9.701, 3.932, 19.238], [6.733, 4.24, 24.544], [1.479, 0.739, 24.534], [7.947, 7.233, 19.155], [2.774, 9.481, 24.165], [2.902, 5.18, 19.494], [4.394, 4.154, 18.835], [9.5, 2.488, 22.775], [5.873, 0.909, 20.833], [5.526, 4.294, 20.852], [4.125, 0.225, 16.931], [9.172, 7.74, 24.586], [6.778, 5.987, 22.582], [6.883, 2.739, 20.496], [8.483, 2.114, 19.414], [6.775, 9.49, 22.577], [1.549, 6.13, 20.465], [0.304, 0.676, 20.989], [5.119, 7.989, 16.337], [5.765, 7.704, 20.975], [6.779, 2.497, 22.58], [5.558, 3.552, 13.636], [6.956, 2.019, 13.603], [1.527, 5.985, 22.582], [2.777, 2.484, 24.168], [6.731, 7.742, 24.535], [1.318, 9.348, 20.39], [0.628, 2.604, 18.747], [8.026, 9.487, 24.16], [4.247, 9.483, 22.775], [0.113, 0.738, 23.06], [8.027, 2.486, 24.164], [10.477, 4.634, 15.237], [8.027, 5.987, 24.167], [2.776, 5.982, 24.17], [0.112, 7.737, 23.061], [3.92, 7.734, 24.592], [3.762, 7.599, 14.889], [3.925, 4.233, 24.594], [3.501, 2.565, 19.771], [5.361, 7.735, 23.064], [0.474, 4.117, 20.898], [4.249, 5.985, 22.781], [1.62, 2.174, 20.365], [1.479, 7.734, 24.537], [0.116, 4.238, 23.065], [5.948, 2.597, 18.669], [6.654, 6.089, 20.392], [9.172, 0.735, 24.585], [9.498, 9.489, 22.769], [9.478, 2.343, 16.238], [3.92, 0.729, 24.588], [1.529, 2.494, 22.581], [4.029, 3.657, 16.921], [2.544, 7.829, 20.248], [2.461, 0.298, 19.591], [9.772, 7.445, 18.381], [5.366, 4.237, 23.068], [6.73, 10.329, 17.766], [5.721, 9.984, 16.013], [8.172, 3.825, 14.639], [4.252, 2.487, 22.781], [1.525, 9.486, 22.578], [9.175, 4.236, 24.588], [5.361, 0.735, 23.062], [0.028, 7.71, 20.91], [4.479, 4.345, 15.179], [1.482, 4.237, 24.542], [8.114, 4.489, 20.398], [9.5, 5.988, 22.778], [10.215, 3.089, 13.545], [0.204, 5.766, 18.864], [5.064, 6.879, 13.278], [6.03, 5.498, 15.428], [5.683, 0.807, 12.76], [8.584, 4.456, 17.384], [4.34, 9.572, 14.334], [0.708, 6.588, 14.226], [3.076, 5.65, 14.783], [6.959, 5.382, 13.371], [5.791, 5.667, 18.589], [7.612, 1.814, 17.366], [6.912, 6.734, 17.004], [1.443, 0.264, 16.622], [6.544, 1.36, 15.437], [7.176, 9.068, 14.64], [0.178, 9.206, 18.643], [4.548, 0.75, 19.029], [7.939, 9.713, 20.341]]}, "structure_after_r2SCAN": {"cell_angstrom": [10.5, 10.5, 30.0], "elements": "O O Si O O Si O Si Si O O O Si O O O O O O O O O O Si O O O O O Si Si O Si Si O O O O Si O O O O Si Si O Si Si Si O O Si Si O Si O O O Si O O O Si O Si O O Si O O O Si O O Hf O O O Hf O Hf O O O O O O Hf O O Hf O O O O O Hf O Hf O Hf O Hf O Hf Hf O Hf Hf Hf O Hf O O Hf O O Hf O Hf O Hf O O O O O O O O Hf Hf O Hf O O O O Hf O Hf O O O Gd O O O O O O Gd O Gd O Gd Gd Ra O O O Gd Ra", "tags": "1011100100000111101111000110011001011110001000101000001011010010000110101212212112111221121111211222112222122221212121221122122111121112222112121111111111111111111", "positions_angstrom": [[7.917, 8.828, 11.917], [4.267, 9.809, 9.014], [1.845, 0.969, 11.682], [0.751, 1.008, 14.068], [0.522, 0.0, 11.786], [1.011, 0.326, 6.967], [6.202, 9.382, 7.094], [8.311, 8.416, 13.496], [4.406, 6.244, 7.436], [1.91, 1.123, 5.865], [3.037, 5.492, 7.826], [6.726, 3.792, 5.406], [10.164, 8.204, 6.854], [1.119, 6.596, 10.272], [8.864, 1.011, 13.174], [2.587, 0.944, 10.254], [9.851, 4.044, 10.428], [7.624, 4.59, 7.824], [2.227, 8.854, 10.419], [8.641, 6.814, 13.504], [3.092, 0.541, 12.636], [1.208, 2.484, 11.683], [8.337, 10.475, 8.084], [10.288, 6.881, 9.396], [7.386, 8.302, 9.133], [1.85, 4.008, 9.602], [4.776, 8.986, 11.691], [5.408, 3.419, 7.688], [9.9, 5.67, 8.39], [2.247, 7.405, 11.155], [9.29, 3.855, 15.868], [10.489, 1.35, 7.672], [3.357, 1.663, 6.392], [0.918, 3.993, 10.942], [8.288, 2.269, 6.752], [0.864, 4.782, 12.355], [3.736, 6.761, 10.846], [6.455, 6.88, 11.114], [7.721, 7.828, 10.644], [9.252, 4.658, 5.902], [2.946, 2.609, 7.673], [0.332, 9.541, 6.241], [9.825, 9.095, 13.746], [2.288, 4.052, 8.001], [7.985, 3.82, 6.434], [8.599, 2.178, 9.388], [8.386, 3.356, 10.475], [4.647, 9.438, 7.473], [2.755, 10.044, 9.506], [0.233, 6.815, 6.219], [1.908, 10.267, 8.191], [6.268, 4.406, 8.677], [8.918, 1.454, 7.991], [4.84, 5.424, 6.07], [4.506, 10.221, 12.738], [10.433, 8.205, 8.468], [2.056, 7.501, 12.748], [6.882, 4.018, 10.123], [7.622, 9.087, 7.748], [9.08, 6.974, 10.479], [4.16, 0.255, 6.62], [5.475, 5.844, 8.644], [10.216, 0.1, 13.219], [4.175, 7.852, 7.226], [10.364, 5.351, 6.857], [8.543, 8.26, 6.695], [1.026, 4.237, 7.0], [4.977, 7.366, 11.708], [9.395, 7.116, 16.274], [4.233, 2.712, 5.476], [8.13, 3.218, 12.079], [5.255, 3.833, 6.091], [1.914, 8.004, 15.455], [7.066, 0.566, 24.29], [9.983, 3.761, 19.03], [7.069, 4.066, 24.3], [1.814, 0.564, 24.29], [8.28, 7.047, 18.859], [3.11, 9.307, 23.921], [3.216, 4.997, 19.372], [4.699, 3.984, 18.698], [9.836, 2.314, 22.531], [6.196, 0.754, 20.648], [5.852, 4.123, 20.617], [4.259, 0.199, 16.778], [9.507, 7.566, 24.342], [7.114, 5.813, 22.338], [7.194, 2.554, 20.282], [8.766, 1.936, 19.183], [7.111, 9.316, 22.333], [1.83, 5.981, 20.225], [0.575, 0.52, 20.761], [5.092, 7.906, 16.165], [6.103, 7.508, 20.728], [7.115, 2.322, 22.336], [5.63, 3.452, 13.573], [7.003, 1.921, 13.487], [1.862, 5.81, 22.338], [3.113, 2.31, 23.924], [7.066, 7.567, 24.291], [1.522, 9.184, 20.139], [0.903, 2.441, 18.515], [8.362, 9.313, 23.916], [4.582, 9.309, 22.531], [0.448, 0.564, 22.816], [8.363, 2.312, 23.92], [10.537, 4.619, 15.144], [8.363, 5.813, 23.923], [3.111, 5.808, 23.926], [0.448, 7.563, 22.817], [4.256, 7.56, 24.348], [3.671, 7.55, 14.773], [4.261, 4.058, 24.35], [3.771, 2.384, 19.582], [5.697, 7.56, 22.82], [0.762, 3.936, 20.667], [4.585, 5.81, 22.537], [1.888, 2.019, 20.145], [1.814, 7.56, 24.293], [0.451, 4.063, 22.821], [6.212, 2.42, 18.484], [6.991, 5.913, 20.138], [9.507, 0.56, 24.341], [9.834, 9.314, 22.525], [9.66, 2.27, 16.014], [4.255, 0.555, 24.344], [1.865, 2.32, 22.337], [4.28, 3.557, 16.797], [2.749, 7.688, 19.857], [2.658, 0.142, 19.356], [10.076, 7.237, 18.061], [5.702, 4.062, 22.824], [6.888, 10.055, 17.527], [5.737, 9.861, 15.851], [8.227, 3.735, 14.572], [4.587, 2.313, 22.537], [1.861, 9.311, 22.334], [9.51, 4.061, 24.344], [5.696, 0.56, 22.818], [0.324, 7.531, 20.703], [4.618, 4.33, 15.096], [1.818, 4.063, 24.298], [8.418, 4.305, 20.196], [9.835, 5.813, 22.534], [10.314, 3.016, 13.519], [0.496, 5.588, 18.645], [5.062, 6.757, 13.194], [6.201, 5.446, 15.294], [5.746, 0.735, 12.593], [8.772, 4.339, 17.313], [4.402, 9.492, 14.184], [0.503, 6.704, 14.316], [3.189, 5.609, 14.828], [7.029, 5.278, 13.22], [6.036, 5.556, 18.377], [7.808, 1.577, 17.164], [7.027, 6.805, 16.797], [1.575, 0.322, 16.601], [6.639, 1.179, 15.255], [7.263, 8.84, 14.621], [0.308, 9.042, 18.451], [4.788, 0.509, 18.902], [8.281, 9.533, 20.101]]}, "run_times": ["melt and quench of 2 cells with the learned potential PET-MAD, 64 runs (163 atoms): 2,218 to 5,334 s each on 4 vCPUs (AMD EPYC, Intel Xeon).", "r²SCAN relaxation in VASP, 128 runs (163 atoms): 1,166 to 4,806 s each on 16 vCPUs (AMD EPYC, Intel Xeon).", "HSE06 single point in VASP, 4 runs (163 atoms): 1,309 to 2,585 s each on 16 vCPUs (AMD EPYC, Intel Xeon)."]}